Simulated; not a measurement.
{"material": "amorphous SiO₂/largely crystalline HfO₂ with an oxide layer of 50% Sn and 50% Te", "family": "dipole layers between amorphous silica and largely crystalline hafnia", "design": {"dopant": "Sn", "codopant": "Te", "share": 50}, "added_cations_1e14_per_cm2": {"Sn": 3.63, "Te": 3.63}, "method": "Learned potentials made this structure. NEP89 quenched the two films, and PET-MAD relaxed them, and then, with every mass set to 25 u, melted the middle of the stack at 5000 K, held it at 3200 K for 4.5 ps, cooled it to 1400 K in 9 ps and then to 100 K, and relaxed it. r²SCAN at 500 eV (PAW, Γ point, dipole correction) then relaxed it for up to 12 steps, towards 0.12 eV/Å. Atoms tagged 0 stayed where the potentials put them, and those tagged 2 moved as one body. The undoped stacks' and crystalline oxides' values were calculated beforehand in the DFT code, with the same PAW files. A threshold shift is the vacuum step of a blank, which is the same stack with a layer of HfO₂, less this stack's.", "check_against_measurements": "This method missed its check: for six elements, differences between mean shifts were 0.32 V off, where 0.25 was allowed and predicting no change gives 0.44. That supports a large change's direction, and not its size. The other quantities are unchecked. No measured shift was compared for Sn. No measured shift was compared for Te.", "limits": "There is no silicon channel, gate metal or fixed charge, and the layer was put at the interface by hand. The potentials have no explicit long-range electrostatics. PET-MAD's energies favour large dipoles more than r²SCAN's do, so it probably exaggerates differences between layers. The slab's free faces can set its gap. The melt's height is fixed by an assumed volume for each oxide, which the added thickness mostly repeats.", "note": "This is one small glass. Its step scatters from glass to glass by 0.6 to 1.2 V, depending on the layer, so only the mean of many is a prediction. A state's shares are as the DFT code divides it among the atoms, and another division would give other shares.", "zero_of_the_shifts": "The blank only adds HfO₂ to HfO₂, which should shift nothing, yet its vacuum step lies 0.26 ± 0.05 V from that of the stack with no layer, for an unknown cause. So the zero of these shifts is unsure by about that much, and those from the blank were mostly more negative than the measured ones.", "threshold_shift_of_all_cells_V": {"mean": -0.39, "standard_error": 0.078, "cells": 126, "mean_from_the_stack_with_no_layer": -0.134}, "r2SCAN": {"vacuum_step_hafnia_less_silica_eV": -1.279, "slab_gap_eV": 3.6, "highest_filled_state_shares": {"O": 0.94, "Si": 0.0, "Hf": 0.04, "Te": 0.03, "Sn": 0.0}, "lowest_empty_state_shares": {"O": 0.59, "Si": 0.01, "Hf": 0.02, "Te": 0.05, "Sn": 0.32}, "threshold_shift_V": 0.109, "largest_force_left_eV_per_angstrom": 0.119, "dopants": {"Sn": {"effective_coordination_number": 4.22, "oxygen_bond_angstrom": 1.976, "share_of_its_oxygens_on_Si": 0.27, "share_of_its_oxygens_on_Hf": 0.27}, "Te": {"effective_coordination_number": 3.05, "oxygen_bond_angstrom": 1.889, "share_of_its_oxygens_on_Si": 0.17, "share_of_its_oxygens_on_Hf": 0.5}}, "Si_O_Si_bridges": 45, "oxygens_on_one_Si": 6, "O_O_bonds": 0}, "structure_from_the_learned_potentials": {"cell_angstrom": [10.5, 10.5, 30.0], "elements": "O O O O O Si Si O O O O O O O Si O O Si O O O Si Si Si Si O O Si O O O Si O Si O O O O O O O Si O O O Si O Si O O Si Si O O Si O Si O O Si Si O O O Si O Si O O Si O Si Hf Hf Hf Hf Hf O O O O Hf O O Hf O Hf Hf Hf O O O O Hf O Hf O O O O O O O O O O O O O O O Hf Hf O Hf O Hf O O O Hf O Hf O O O O Hf O Hf O Hf Hf Hf O O O O O O O O O Hf O Te Te Sn O O O Sn Te O Te O Sn Sn O O O O O O O O O O", "tags": "111011110011111000011110100010110000011011011000010000010010110001100001212121212122212122111222111222212211211212212212111122111111212212212211111111111111111111111111", "positions_angstrom": [[4.512, 8.622, 12.274], [2.659, 7.528, 10.619], [2.232, 4.636, 10.184], [6.349, 4.383, 5.919], [6.907, 8.966, 9.441], [3.733, 7.258, 11.829], [1.585, 4.079, 11.574], [4.958, 6.246, 11.486], [3.03, 7.819, 6.271], [0.044, 4.913, 8.649], [0.074, 0.425, 9.994], [7.714, 2.338, 12.201], [1.37, 2.148, 14.821], [7.259, 4.86, 11.427], [0.408, 1.328, 11.312], [4.617, 9.996, 6.44], [5.6, 1.878, 5.925], [1.66, 4.864, 8.706], [2.139, 3.711, 7.673], [2.91, 6.701, 13.086], [7.374, 7.505, 11.57], [7.514, 3.333, 10.93], [2.504, 8.782, 9.585], [7.954, 4.515, 6.183], [6.508, 6.227, 10.997], [3.749, 8.804, 8.62], [10.024, 2.492, 7.605], [2.183, 3.877, 6.052], [6.177, 2.839, 10.214], [4.959, 3.397, 7.998], [10.488, 10.146, 15.267], [1.454, 6.148, 13.549], [3.728, 3.622, 5.623], [8.817, 10.15, 6.319], [9.662, 0.844, 5.588], [1.021, 2.878, 5.457], [1.15, 9.013, 8.618], [4.431, 0.813, 12.34], [6.471, 6.381, 9.384], [2.187, 6.271, 8.11], [0.454, 7.3, 14.039], [3.265, 0.902, 11.178], [5.723, 0.973, 8.398], [9.368, 8.636, 10.17], [2.839, 10.037, 10.484], [6.803, 7.678, 8.47], [1.872, 5.429, 5.644], [10.202, 9.527, 9.102], [5.679, 7.827, 7.301], [0.508, 2.948, 11.085], [5.149, 3.364, 6.371], [10.038, 2.383, 5.977], [9.385, 9.998, 7.82], [8.171, 4.303, 7.799], [5.798, 0.552, 6.816], [3.79, 1.917, 10.026], [9.48, 3.697, 8.547], [8.848, 3.365, 5.437], [7.769, 0.514, 14.125], [4.233, 8.568, 7.106], [7.85, 8.84, 10.767], [8.791, 3.204, 9.935], [7.244, 10.468, 6.436], [8.555, 5.945, 5.667], [9.135, 7.288, 6.386], [2.771, 3.632, 12.575], [5.13, 2.278, 9.16], [8.223, 7.359, 7.745], [0.26, 7.228, 6.564], [1.817, 6.752, 6.599], [8.934, 8.699, 5.584], [8.251, 0.863, 12.62], [0.888, 1.428, 24.127], [10.431, 1.438, 20.399], [3.482, 3.178, 23.042], [2.297, 6.57, 18.458], [8.73, 6.678, 23.019], [6.642, 1.753, 19.328], [2.366, 4.927, 22.746], [6.129, 6.891, 20.37], [7.611, 4.929, 22.734], [2.461, 10.334, 18.967], [4.853, 3.182, 24.515], [7.295, 10.172, 24.552], [6.147, 1.426, 24.138], [8.605, 8.374, 19.018], [3.483, 6.68, 23.039], [8.127, 3.131, 18.788], [8.728, 10.178, 23.018], [2.039, 3.176, 24.563], [2.703, 9.67, 14.024], [0.898, 6.853, 20.091], [0.865, 7.136, 17.224], [6.148, 4.928, 24.135], [10.097, 3.178, 24.494], [0.892, 4.925, 24.129], [8.935, 10.189, 20.919], [3.069, 8.363, 19.182], [3.746, 4.999, 18.92], [4.892, 1.434, 22.556], [4.893, 8.428, 22.555], [7.296, 6.678, 24.55], [2.038, 6.678, 24.556], [3.654, 10.252, 20.878], [7.612, 8.427, 22.731], [10.139, 1.431, 22.537], [1.15, 3.232, 20.725], [9.078, 3.168, 20.742], [10.14, 8.432, 22.539], [9.077, 1.252, 18.944], [3.848, 6.954, 17.029], [6.149, 8.425, 24.134], [7.694, 6.423, 19.206], [7.296, 3.179, 24.552], [0.891, 8.429, 24.126], [5.616, 8.869, 18.46], [3.481, 10.181, 23.038], [4.852, 10.181, 24.51], [9.789, 3.016, 17.268], [2.037, 10.178, 24.559], [4.738, 8.423, 20.394], [1.282, 4.748, 18.716], [7.64, 10.287, 19.153], [9.103, 5.031, 18.844], [10.098, 6.679, 24.493], [4.852, 6.68, 24.515], [6.704, 4.514, 19.571], [10.095, 8.387, 20.447], [1.336, 1.567, 18.905], [4.984, 5.103, 20.446], [6.166, 10.032, 20.56], [10.489, 4.935, 20.34], [8.729, 3.179, 23.019], [5.073, 1.287, 20.458], [2.364, 1.43, 22.744], [10.14, 4.926, 22.541], [3.721, 6.67, 20.99], [2.367, 8.432, 22.745], [4.89, 4.933, 22.556], [3.895, 1.371, 18.823], [10.096, 10.184, 24.492], [7.611, 1.427, 22.74], [8.964, 6.601, 20.931], [2.536, 3.224, 19.136], [6.682, 6.553, 17.449], [4.52, 9.944, 13.674], [8.855, 3.464, 15.744], [10.104, 7.008, 15.78], [3.985, 0.882, 15.488], [7.283, 3.423, 16.833], [4.682, 3.417, 14.93], [1.805, 0.348, 15.433], [5.467, 7.844, 16.855], [8.487, 8.102, 15.689], [4.759, 2.324, 16.514], [7.451, 10.481, 17.12], [2.714, 3.534, 14.579], [8.621, 10.052, 15.65], [3.062, 3.084, 16.943], [7.687, 10.178, 11.644], [9.089, 5.323, 15.564], [9.857, 0.923, 12.471], [1.712, 5.196, 14.856], [1.882, 1.154, 11.96], [4.008, 3.166, 20.801], [0.786, 5.29, 12.325], [0.855, 9.956, 20.179], [2.2, 9.961, 17.097]]}, "structure_after_r2SCAN": {"cell_angstrom": [10.5, 10.5, 30.0], "elements": "O O O O O Si Si O O O O O O O Si O O Si O O O Si Si Si Si O O Si O O O Si O Si O O O O O O O Si O O O Si O Si O O Si Si O O Si O Si O O Si Si O O O Si O Si O O Si O Si Hf Hf Hf Hf Hf O O O O Hf O O Hf O Hf Hf Hf O O O O Hf O Hf O O O O O O O O O O O O O O O Hf Hf O Hf O Hf O O O Hf O Hf O O O O Hf O Hf O Hf Hf Hf O O O O O O O O O Hf O Te Te Sn O O O Sn Te O Te O Sn Sn O O O O O O O O O O", "tags": "111011110011111000011110100010110000011011011000010000010010110001100001212121212122212122111222111222212211211212212212111122111111212212212211111111111111111111111111", "positions_angstrom": [[4.495, 8.573, 12.286], [2.654, 7.507, 10.605], [2.23, 4.628, 10.18], [6.349, 4.383, 5.919], [6.911, 8.967, 9.446], [3.704, 7.219, 11.831], [1.54, 4.07, 11.548], [4.942, 6.22, 11.487], [3.03, 7.819, 6.271], [0.044, 4.913, 8.649], [0.07, 0.429, 9.969], [7.736, 2.352, 12.165], [1.207, 2.019, 14.738], [7.253, 4.865, 11.416], [0.42, 1.319, 11.281], [4.617, 9.996, 6.44], [5.6, 1.878, 5.925], [1.66, 4.864, 8.706], [2.139, 3.711, 7.673], [2.846, 6.637, 13.053], [7.355, 7.506, 11.573], [7.501, 3.344, 10.907], [2.499, 8.763, 9.579], [7.954, 4.515, 6.183], [6.489, 6.23, 10.997], [3.749, 8.804, 8.62], [10.024, 2.492, 7.605], [2.183, 3.877, 6.052], [6.154, 2.838, 10.22], [4.959, 3.397, 7.998], [10.508, 9.836, 15.57], [1.373, 6.117, 13.512], [3.728, 3.622, 5.623], [8.817, 10.15, 6.319], [9.662, 0.844, 5.588], [1.021, 2.878, 5.457], [1.15, 9.013, 8.618], [4.446, 0.771, 12.265], [6.457, 6.388, 9.384], [2.187, 6.271, 8.11], [0.397, 7.309, 13.952], [3.258, 0.891, 11.135], [5.723, 0.973, 8.398], [9.367, 8.644, 10.179], [2.82, 10.02, 10.48], [6.803, 7.678, 8.47], [1.872, 5.429, 5.644], [10.202, 9.527, 9.102], [5.679, 7.827, 7.301], [0.49, 2.93, 11.026], [5.149, 3.364, 6.371], [10.038, 2.383, 5.977], [9.385, 9.998, 7.82], [8.171, 4.303, 7.799], [5.798, 0.552, 6.816], [3.763, 1.908, 9.98], [9.48, 3.697, 8.547], [8.848, 3.365, 5.437], [7.842, 0.679, 14.137], [4.233, 8.568, 7.106], [7.849, 8.84, 10.779], [8.774, 3.201, 9.919], [7.244, 10.468, 6.436], [8.555, 5.945, 5.667], [9.135, 7.288, 6.386], [2.682, 3.597, 12.576], [5.121, 2.277, 9.154], [8.223, 7.359, 7.745], [0.26, 7.228, 6.564], [1.817, 6.752, 6.599], [8.934, 8.699, 5.584], [8.278, 0.894, 12.595], [0.802, 1.39, 23.999], [10.33, 1.384, 20.26], [3.397, 3.141, 22.914], [2.222, 6.552, 18.374], [8.645, 6.64, 22.891], [6.55, 1.73, 19.218], [2.281, 4.889, 22.618], [6.032, 6.864, 20.194], [7.526, 4.891, 22.606], [2.41, 10.32, 18.866], [4.768, 3.145, 24.388], [7.21, 10.135, 24.424], [6.062, 1.389, 24.01], [8.524, 8.348, 18.875], [3.398, 6.642, 22.911], [8.011, 3.084, 18.639], [8.643, 10.14, 22.89], [1.954, 3.138, 24.435], [2.676, 9.633, 13.945], [0.808, 6.811, 20.002], [0.82, 7.266, 17.18], [6.062, 4.89, 24.008], [10.012, 3.14, 24.366], [0.807, 4.888, 24.001], [8.846, 10.154, 20.788], [2.974, 8.341, 19.103], [3.667, 4.922, 18.783], [4.807, 1.397, 22.429], [4.808, 8.391, 22.427], [7.211, 6.641, 24.422], [1.953, 6.641, 24.428], [3.566, 10.234, 20.748], [7.527, 8.39, 22.603], [10.054, 1.394, 22.409], [1.046, 3.178, 20.59], [8.974, 3.117, 20.599], [10.055, 8.394, 22.411], [8.99, 1.212, 18.805], [3.795, 6.93, 16.982], [6.064, 8.388, 24.006], [7.606, 6.37, 19.052], [7.21, 3.142, 24.424], [0.806, 8.392, 23.998], [5.516, 8.903, 18.354], [3.396, 10.144, 22.91], [4.766, 10.144, 24.382], [9.418, 2.876, 16.928], [1.952, 10.141, 24.432], [4.658, 8.39, 20.275], [1.188, 4.728, 18.602], [7.534, 10.247, 19.064], [9.017, 4.955, 18.722], [10.013, 6.642, 24.365], [4.766, 6.642, 24.387], [6.62, 4.493, 19.464], [10.011, 8.345, 20.311], [1.231, 1.517, 18.747], [4.891, 5.064, 20.316], [6.076, 10.017, 20.475], [10.383, 4.897, 20.215], [8.644, 3.141, 22.891], [4.984, 1.273, 20.35], [2.279, 1.393, 22.616], [10.055, 4.889, 22.413], [3.63, 6.625, 20.851], [2.282, 8.394, 22.618], [4.805, 4.895, 22.428], [3.797, 1.388, 18.742], [10.01, 10.146, 24.364], [7.526, 1.39, 22.613], [8.859, 6.565, 20.786], [2.428, 3.188, 19.032], [6.588, 6.621, 17.319], [4.489, 9.943, 13.625], [8.524, 3.814, 15.608], [10.058, 7.326, 15.719], [3.933, 1.037, 15.209], [7.023, 3.711, 16.771], [4.534, 3.588, 14.887], [1.772, 0.268, 15.365], [5.353, 7.89, 16.75], [8.336, 8.234, 15.472], [4.678, 2.403, 16.357], [7.321, 10.535, 17.039], [2.532, 3.458, 14.565], [8.582, 10.167, 15.649], [2.927, 3.011, 16.805], [7.691, 10.167, 11.686], [9.104, 5.566, 15.871], [9.882, 0.906, 12.45], [1.577, 5.148, 14.809], [1.89, 1.151, 11.935], [3.905, 3.142, 20.703], [0.711, 5.275, 12.27], [0.758, 9.912, 20.022], [2.468, 9.961, 16.961]]}, "run_times": ["melt and quench of 2 cells with the learned potential PET-MAD, 64 runs (168 atoms): 2,907 to 5,144 s each on 4 vCPUs (AMD EPYC).", "r²SCAN relaxation, 128 runs (168 atoms): 144 to 926 s each on 16 vCPUs (AMD EPYC, Intel Xeon).", "HSE06 single point, 4 runs (168 atoms): 432 to 620 s each on 16 vCPUs (AMD EPYC)."]}